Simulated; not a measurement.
{"fragment": "CH2CHC(CCH)CHC", "formula": "C7H5", "face": "Ru(10-15)", "about": "Part of a network of reactions for the thermal atomic layer deposition of Ru on itself. The slab was cut from the crystal at rev-vdW-DF2's lattice (a = 2.711, c = 4.276 Å), and is 7.2 Å thick, with its lowest 50% of atoms held. It has narrow (0001) terraces, between steps of both close-packed sorts. In rev-vdW-DF2's tests of this slab with Cl, CO and an adatom, a finer k-mesh than the energies' moved an energy of adsorption by up to 0.01 eV (0.6%), a wider cell (where the site was the same) by 0.01 eV (0.6%), and more held layers by 0.13 eV (7.0%), where the percentages are of those energies' mean size.", "method": "Plane-wave PAW DFT. rev-vdW-DF2 made the structures and vibrations, from starts that learned potentials proposed, and r²SCAN+rVV10, optB88-vdW and RPBE are single points on those structures. optB88-vdW is close kin to rev-vdW-DF2, so their agreement shows little, and RPBE has no dispersion, so it binds large fragments too weakly. A star marks what is adsorbed. Each fragment is alone in its cell on a clean face, where a film that grows is crowded and rough. Energies are electronic, with no zero-point energy unless they say so. The slab is Ru80, with its lowest 40 atoms held, in a cell of 1.35 nm² by 22.5 Å, with a dipole correction. Its k-mesh is 2×2 shifted for structures and 3×3 for energies, which are extrapolated from a Gaussian smearing of 0.2 eV. Each energy had a search for lower electronic states. rev-vdW-DF2's also tested for a magnet, and the other methods have spin only where it found one. Free molecules and solids were relaxed in rev-vdW-DF2 too, in cells and meshes of their own, and each method has one cutoff for them and the slab. Atoms count as bonded within 1.22 times the sum of their covalent radii plus 0.1 Å, and hollows of different stacking aren't told apart. Wavenumbers are with the slab held still, so by the reduced mass the stretch of a bond to one of its atoms is too low, by up to about half where that atom is much the lighter.", "search": "The learned potential PET-MAD relaxed 112 starts, which were made by docking it at random sites. It then tried 96 changes to the lowest. Another learned potential relaxed 144 more starts. DFT relaxed 5 of the proposed structures.", "known_errors": ["Against 9 binding energies of H, O and small molecules on Ru, Rh and Ir, derived from measurements, the mean absolute error was 0.33 eV (29% of the mean size) in rev-vdW-DF2, 0.49 (43%) in r²SCAN+rVV10, 0.33 (29%) in optB88-vdW and 0.29 (25%) in RPBE. In rev-vdW-DF2, all of them were too strong. RPBE's error is mostly that of NH₃ and two alkanes, which it binds too weakly or not at all. In rev-vdW-DF2, 7 differences between them of over 0.2 eV (0.61 on average) were 25% off, and 100% had the right sign. So rev-vdW-DF2 missed our pass mark (0.2 eV and 25%, with differences under 50% off and 85% right in sign). Trends between faces are barely tested. No measured case had a halogen, a precursor or a large ligand, or was on Mo or a compound.", "A random 75 early fragments were searched again, about three times as hard and from another seed. In rev-vdW-DF2 that found a state over 0.1 eV lower (3% of a mean formation energy) in 6 of them, by at most 0.8 eV. The larger ones among them had had about 50 to 65 starts on PET-MAD, where later ones have 112."], "first_starts_that_became_something_else_on_PET-MAD": {"CH2CHC(CCH)CCH*": 2, "CH2CHC(CHC)CHC*": 1, "cyclo[C(CHCH2)CCHCCH]*": 1}, "formation_energy_eV": {"reaction": "7 CH4(g) → CH2CHC(CCH)CHC* + 11.5 H2(g)", "rev-vdW-DF2": 5.62, "r²SCAN+rVV10": 6.31, "optB88-vdW": 5.92, "RPBE": 8.41, "range": "2.79 eV, 42% of their mean size (0.69 eV without RPBE)", "signs": "agree"}, "in_rev-vdW-DF2": {"bonded": "C to 3 Ru (×3); C to 1 Ru (×3); C to 2 Ru", "bonds_to_the_slab_Å": {"C1–Ru(s)": [2.02, 2.04, 2.07], "C2–Ru(s)": [2.26], "C4–Ru(s)": [2.23], "C5–Ru(s)": [2.11, 2.18, 2.3], "C6–Ru(s)": [2.15, 2.17, 2.22], "C8–Ru(s)": [2.43, 2.52], "C10–Ru(s)": [2.13]}, "own_bonds_Å": {"C1–C2": 1.46, "C2–C4": 1.47, "C4–C5": 1.48, "C5–C6": 1.43, "C4–C8": 1.44, "C8–C10": 1.45}, "bader_charge_e": -1.44, "bader_charges_e": {"C1": -0.48, "C2": -0.12, "C4": -0.06, "C5": -0.35, "C6": -0.38, "C8": -0.13, "C10": -0.16}, "work_function_eV": {"clean": 4.87, "with_it": 4.4}, "d_band_centre_of_the_bonded_atoms_when_clean_eV": -1.48, "largest_move_of_a_slab_atom_Å": 0.19, "wavenumbers_cm-1": "151 208 245 286 295 336 363 382 427 440 457 501 566 577 624 646 738 759 779 792 890 957 1016 1082 1084 1132 1176 1245 1298 1379 1415 2988 2990 3000 3011 3081", "poses_and_their_eV_above_it_on_the_structures_mesh": [["C to 3 Ru (×3); C to 1 Ru (×3); C to 2 Ru", 0.0], ["C to 4 Ru; C to 1 Ru (×4); C to 2 Ru (×2)", 0.18], ["C to 3 Ru (×3); C to 1 Ru (×2); C to 2 Ru; H to 1 Ru", 0.26], ["C to 4 Ru; C to 1 Ru (×4); C to 3 Ru; C to 2 Ru", 0.32], ["C to 3 Ru; C to 1 Ru (×2); C to 2 Ru (×3)", 0.33]], "structure_Å": "C1 0.00 0.00 -0.02; C2 0.72 0.64 1.07; H3 1.03 0.09 1.97; C4 0.61 2.11 1.13; C5 -0.38 2.77 0.25; C6 -1.16 3.93 0.50; H7 -1.17 4.38 1.50; C8 1.60 2.88 1.84; H9 2.33 2.32 2.44; C10 1.62 4.33 1.95; H11 0.68 4.87 2.02; H12 2.39 4.72 2.63; Ru(s) 0.17 1.41 -1.53; Ru(s) 0.49 -1.35 -1.45; Ru(s) -1.93 -0.23 -0.64; Ru(s) 2.43 1.60 -0.06; Ru(s) -0.07 4.12 -1.43; Ru(s) -2.27 2.45 -0.64; Ru(s) -2.46 5.15 -0.69; Ru(s) 2.31 4.37 -0.07"}, "run_times": ["a search for a fragment's poses with the learned potential PET-MAD (92 atoms): 790 s on 16 vCPUs (Intel Xeon).", "relaxations with a learned potential, and not DFT (92 atoms): 25 s on one shared H100.", "rev-vdW-DF2 relaxation of a slab, 6 runs (80 to 92 atoms): 45 to 207 s each on 16 vCPUs (AMD EPYC, Intel Xeon).", "rev-vdW-DF2 single point on a slab, with a search for lower electronic states, 3 runs (80 to 92 atoms): 29 to 486 s each on 16 vCPUs (AMD EPYC).", "r²SCAN+rVV10 single point on a slab, with a search for lower electronic states, 2 runs (80 to 92 atoms): 156 to 183 s each on 16 vCPUs (AMD EPYC).", "optB88-vdW single point on a slab, with a search for lower electronic states, 2 runs (80 to 92 atoms): 54 to 119 s each on 16 vCPUs (AMD EPYC).", "RPBE single point on a slab, with a search for lower electronic states, 2 runs (80 to 92 atoms): 37 to 61 s each on 16 vCPUs (AMD EPYC).", "rev-vdW-DF2 force constants of an adsorbate by finite differences in the DFT code, 2 runs (92 atoms): 1,007 to 1,594 s each on 16 vCPUs (AMD EPYC, Intel Xeon)."]}